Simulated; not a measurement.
{"formula": "LiPrO2", "space_group": "P2_1/c", "property": "point defect", "of": {"defect": "interstitial Li"}, "method": {"name": "HSE06 supercell at one k-point, with the atoms held where r²SCAN left them after a search in PBEsol, and corrected for its size", "program": "VASP 6.6.1, with our DFT code for the band gap and the permittivities, and pydefect 0.10.1 for the correction"}, "notes": ["Charges from +1 to −1 were calculated, in a supercell of 64 atoms whose images lie 9.5 Å apart. There, at one mean-value k-point, away from Γ, VASP relaxed seven defect structures with PBEsol, and then, with r²SCAN, the best at each charge that the defect held. A relaxation stops, often at its first step in the second functional, once it is predicted to gain under 4 meV more in the first or 8 meV in the second, and that gain is counted. One that runs out of steps may have up to 50 meV left. The size correction (after Kumagai and Oba) uses a static permittivity of 15.1 to 19.5 by axis.", "Only its likeliest places were calculated, so a lower one may have been missed. Only the nearest neighbours are listed, so longer bonds may be left out.", "The remaining notes are on the crystal's structure and ground state.", "Pr is calculated as trivalent, with its 4f electrons held in the core, so their moment and levels are left out. Its PAW file is pslibrary's, regenerated with an added f projector that was set by agreement with VASP.", "Pr's filled 4f level can really lie above the anions' bands, and narrow the gap greatly.", "The gap in r²SCAN is usually too narrow, unless a real 4f level lies inside it."], "caution": "Some of these results are doubtful; see the notes after them.", "values": {"host_band_gap_eV": 4.96, "stable_charges": [1, 0], "further_charges_may_be_stable": true, "transition_levels": [{"charges": "+1/0", "above_valence_band_eV": 4.59, "below_conduction_band_eV": 0.37}]}, "structure": {"cell": {"a": 5.813, "b": 6.146, "c": 5.827, "beta": 102.26}, "sites": [["Li", "4e", 0.1638, 0.1418, 0.1888], ["Pr", "4e", 0.2989, 0.57, 0.1984], ["O", "4e", 0.0733, 0.6305, 0.7961], ["O", "4e", 0.4084, 0.2386, 0.9838]], "relaxed_in": "r²SCAN", "starting_structure": "a calculated one from the Materials Project"}, "ground_state": {"method": "r²SCAN", "program": "our DFT code", "energy_above_hull_meV_per_atom": 0, "magnetic_order_without_4f_moments": "none"}, "notes_on_the_results": {"notes": ["VASP then ran HSE06 on three of the defect's structures and on the perfect cell, with the atoms held. Those are the states that were stable in r²SCAN or might become so, and the hybrid hasn't tested any other charge. The valence-band top is the perfect cell's highest level, moved by r²SCAN's step from its k-point to the true top, and the gap of 5.0 eV is HSE06's by our DFT code. The 4f electrons of Pr are held in the core, so any band edge, level or trapping that they would bring is left out.", "As the Fermi level rises through the gap, the defect's charge goes from +1 to 0. (+1/0) lies 4.59 eV above the valence-band top and 0.37 eV below the conduction-band bottom. No negative state was found to be stable in the gap (but no starting structure put a second electron into the first one's distortion).", "Counting from the valence-band top, the study from r²SCAN's energies, in the same gap, has (+1/0) at 4.45 eV. That study's energy at a charge of 0 isn't plain r²SCAN's, whose self-interaction tends to spread a carrier. The trapped electron's energy is taken from its orbital, as calculated in the same structure without that carrier. Not all of that study's levels are settled.", "At a charge of +1, it has 4 O at 1.79 to 2.02 Å and 1 Li at 2.15 Å, and one Li atom has moved 0.9 Å away from it. At a charge of 0, with one unpaired electron and 66% of the atoms' spin on three Pr, it has 4 O at 1.80 to 1.95 Å and 1 Li at 2.13 Å, and one Li atom has moved 0.9 Å away from it.", "With self-interaction taken out, the study in r²SCAN traps an electron 0.51 eV from the conduction-band bottom, at a charge of 0. Methods can differ by half an eV or more on such a carrier, even on one structure.", "HSE06 often makes so wide a gap too narrow, by a few tenths of an eV or, in the widest, by over 2 eV, so levels may lie further from one edge or both than is given, and one just inside the true gap may be missed.", "The remaining notes are on the crystal's structure and ground state.", "Learned potentials relaxed some other structures of this formula and put them higher, and DFT didn't calculate them, so one may still be lower."], "on_the_method": {"known_error": "This sort of defect wasn't checked systematically, but donors' levels deeper than 0.1 eV were 0.3 eV from measured ones on average, and anion vacancies' 0.5 eV."}}, "run_times": {"this_property": ["Our DFT code, r²SCAN single point (16 atoms, 48 k-points): 10 s on 4 vCPUs (AMD EPYC).", "Our DFT code, HSE06 single point with band energies (16 atoms, 30 k-points, bands at 3 k-points): 73 s on 16 vCPUs (AMD EPYC).", "Our DFT code, r²SCAN single point with band energies (16 atoms, 90 k-points, bands at 4 k-points): 12 s on 4 vCPUs (AMD EPYC).", "Our DFT code, r²SCAN DFPT Γ-point phonons, permittivity and Born charges with their ground state (16 atoms, 48 k-points, 4×4×4 k-mesh for the field's response in a reduced basis, 128-point k-mesh for the sum of the electric susceptibility): 4.5 min on 16 vCPUs (AMD EPYC).", "pydefect, finite-size charge corrections, 16 runs: 1 to 4 s each on 4 vCPUs (AMD EPYC), summing to 31 s.", "Its runs, timed or not, include those on the perfect crystal, and the semilocal search for the defect's structures."]}}